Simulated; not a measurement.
{"material": "amorphous SiO₂/largely crystalline HfO₂ with an oxide layer of 75% Tl and 25% Ti", "family": "dipole layers between amorphous silica and largely crystalline hafnia", "design": {"dopant": "Tl", "codopant": "Ti", "share": 25}, "added_cations_1e14_per_cm2": {"Ti": 1.81, "Tl": 5.44}, "method": "Learned potentials made this structure. NEP89 quenched the two films, and PET-MAD relaxed them, and then, with every mass set to 25 u, melted the middle of the stack at 5000 K, held it at 3200 K for 4.5 ps, cooled it to 1400 K in 9 ps and then to 100 K, and relaxed it. r²SCAN at 500 eV (PAW, Γ point, dipole correction) then relaxed it for up to 12 steps, towards 0.12 eV/Å. Atoms tagged 0 stayed where the potentials put them, and those tagged 2 moved as one body. The undoped stacks' and crystalline oxides' values were calculated beforehand in the DFT code, with the same PAW files. A threshold shift is the vacuum step of a blank, which is the same stack with a layer of HfO₂, less this stack's.", "check_against_measurements": "This method missed its check: for six elements, differences between mean shifts were 0.32 V off, where 0.25 was allowed and predicting no change gives 0.44. That supports a large change's direction, and not its size. The other quantities are unchecked. Measured with Ti alone, in other stacks: about +0.25 V for 1 nm of its oxide (Maeng et al., Applied Physics Letters 96, 082905, 2010). No measured shift was compared for Tl.", "limits": "There is no silicon channel, gate metal or fixed charge, and the layer was put at the interface by hand. The potentials have no explicit long-range electrostatics. PET-MAD's energies favour large dipoles more than r²SCAN's do, so it probably exaggerates differences between layers. The slab's free faces can set its gap. The melt's height is fixed by an assumed volume for each oxide, which the added thickness mostly repeats.", "note": "This is one small glass. Its step scatters from glass to glass by 0.6 to 1.2 V, depending on the layer, so only the mean of many is a prediction. A state's shares are as the DFT code divides it among the atoms, and another division would give other shares.", "zero_of_the_shifts": "The blank only adds HfO₂ to HfO₂, which should shift nothing, yet its vacuum step lies 0.26 ± 0.05 V from that of the stack with no layer, for an unknown cause. So the zero of these shifts is unsure by about that much, and those from the blank were mostly more negative than the measured ones.", "threshold_shift_of_all_cells_V": {"mean": -0.962, "standard_error": 0.072, "cells": 125, "mean_from_the_stack_with_no_layer": -0.69}, "r2SCAN": {"vacuum_step_hafnia_less_silica_eV": -0.61, "slab_gap_eV": 3.278, "highest_filled_state_shares": {"O": 0.95, "Si": 0.0, "Hf": 0.05, "Tl": 0.0, "Ti": 0.0}, "lowest_empty_state_shares": {"O": 0.25, "Si": 0.0, "Hf": 0.11, "Tl": 0.06, "Ti": 0.58}, "threshold_shift_V": -0.949, "largest_force_left_eV_per_angstrom": 0.112, "dopants": {"Ti": {"effective_coordination_number": 3.95, "oxygen_bond_angstrom": 1.827, "share_of_its_oxygens_on_Si": 0.12, "share_of_its_oxygens_on_Hf": 0.88}, "Tl": {"effective_coordination_number": 4.4, "oxygen_bond_angstrom": 2.707, "share_of_its_oxygens_on_Si": 0.39, "share_of_its_oxygens_on_Hf": 0.74}}, "Si_O_Si_bridges": 44, "oxygens_on_one_Si": 8, "O_O_bonds": 0}, "structure_from_the_learned_potentials": {"cell_angstrom": [10.5, 10.5, 29.0], "elements": "O O Si O O O O Si Si O O Si O O O Si O O Si Si Si O O Si O O O Si O O Si Si O O O O O Si Si O O O Si Si O O Si O O Si O O O O O O O O O Si O Si Si O O O O Si Si O O Si O Hf O Hf O Hf Hf O O Hf Hf O O O O Hf O O O O O O O Hf O Hf O Hf O Hf O O Hf O O Hf O O O Hf O Hf O O O O O Hf O O O Hf O O O O Hf Hf O Hf Hf Hf O O O Hf O O O O O Hf Tl Ti Tl Tl O O O Ti Tl O Tl O O Tl O", "tags": "011101000101001110010010000011001100010010101110111010100001101011110111112211121121222211222112111112122111222222221111121112121221121222211222111111111111111", "positions_angstrom": [[2.293, 9.936, 7.143], [7.841, 0.522, 9.883], [5.235, 7.527, 11.926], [5.236, 6.658, 10.534], [10.026, 10.475, 7.348], [0.196, 4.595, 11.633], [7.614, 9.796, 6.039], [3.198, 8.731, 6.549], [0.568, 2.601, 8.616], [3.644, 1.291, 12.53], [9.346, 1.275, 5.251], [2.274, 8.212, 12.538], [1.461, 1.271, 8.624], [9.196, 4.045, 5.383], [5.609, 2.847, 11.943], [6.53, 6.048, 9.744], [8.261, 7.133, 13.031], [6.15, 9.936, 8.195], [1.002, 10.329, 8.043], [6.972, 3.668, 11.632], [3.392, 6.002, 7.425], [3.493, 7.612, 7.702], [7.397, 4.498, 12.931], [0.441, 7.893, 5.748], [5.853, 1.203, 6.233], [0.282, 7.858, 7.39], [1.754, 5.787, 7.491], [6.083, 5.442, 6.69], [7.831, 6.876, 10.277], [5.233, 0.558, 10.567], [0.398, 6.431, 8.2], [9.341, 2.633, 6.172], [6.763, 4.512, 10.258], [3.692, 2.751, 10.213], [2.081, 8.043, 5.476], [0.166, 2.857, 7.074], [4.703, 9.292, 6.067], [3.011, 4.074, 9.617], [6.062, 10.117, 6.578], [10.09, 9.16, 5.167], [4.288, 1.802, 15.798], [6.029, 2.026, 8.694], [1.871, 7.379, 15.453], [9.2, 10.286, 5.943], [0.705, 9.499, 9.44], [1.503, 3.762, 9.144], [0.1, 9.66, 10.93], [9.614, 5.577, 7.605], [10.082, 0.686, 11.252], [4.487, 1.828, 11.299], [9.692, 2.48, 9.437], [6.267, 6.156, 8.133], [5.434, 6.598, 13.23], [4.55, 5.86, 6.224], [1.333, 9.423, 11.98], [10.116, 6.56, 5.237], [7.469, 5.895, 5.917], [5.995, 3.833, 6.694], [8.076, 2.392, 7.152], [6.304, 0.568, 9.358], [3.808, 8.341, 12.004], [9.087, 5.544, 6.028], [8.932, 1.554, 10.492], [3.85, 4.76, 8.395], [9.315, 8.742, 11.245], [2.709, 5.168, 10.784], [6.53, 8.56, 11.768], [1.152, 5.7, 11.092], [6.465, 2.39, 7.176], [8.17, 2.551, 11.509], [0.553, 6.501, 9.779], [8.025, 7.832, 11.601], [4.238, 1.94, 18.83], [8.172, 10.279, 19.545], [4.639, 0.552, 21.823], [8.131, 1.814, 23.402], [7.831, 8.354, 18.833], [1.11, 4.181, 19.524], [1.102, 0.34, 19.368], [6.377, 2.965, 23.831], [3.921, 3.984, 17.221], [4.74, 5.88, 16.607], [9.877, 4.399, 22.3], [5.697, 4.58, 15.26], [4.638, 5.802, 21.818], [9.884, 0.523, 23.776], [1.128, 0.557, 21.819], [4.633, 7.061, 23.399], [1.274, 2.318, 18.991], [6.31, 7.039, 16.036], [9.887, 8.214, 23.829], [8.134, 8.53, 22.016], [4.636, 8.528, 22.011], [4.965, 9.227, 17.938], [2.282, 0.315, 17.736], [4.632, 1.814, 23.402], [6.291, 10.08, 20.206], [4.785, 3.95, 19.162], [9.191, 3.449, 17.371], [2.782, 2.146, 17.103], [5.063, 5.891, 18.523], [1.129, 1.814, 23.401], [3.233, 7.032, 16.257], [1.128, 3.281, 22.01], [1.13, 7.065, 23.396], [2.782, 9.902, 20.135], [7.163, 2.07, 15.507], [8.588, 1.548, 16.822], [6.388, 0.524, 23.774], [4.631, 3.276, 22.007], [2.88, 5.772, 23.762], [9.884, 9.651, 22.303], [8.127, 5.807, 21.819], [2.88, 4.395, 22.297], [8.128, 3.28, 22.012], [1.122, 5.805, 21.816], [0.917, 8.363, 16.31], [3.002, 4.4, 20.111], [6.476, 4.165, 20.197], [7.274, 5.981, 14.321], [0.86, 5.234, 17.932], [2.881, 8.212, 23.828], [8.456, 1.747, 19.208], [4.532, 0.026, 19.349], [9.731, 4.335, 20.147], [6.382, 5.772, 23.775], [1.314, 3.018, 16.086], [6.381, 8.214, 23.833], [0.075, 4.632, 16.184], [6.387, 9.647, 22.305], [8.139, 0.556, 21.821], [6.797, 8.667, 17.236], [8.105, 3.606, 19.166], [6.38, 4.399, 22.302], [1.16, 5.969, 15.126], [9.879, 2.966, 23.829], [2.881, 0.522, 23.77], [8.133, 7.062, 23.403], [2.88, 2.963, 23.827], [7.302, 0.154, 17.585], [10.017, 9.747, 20.231], [1.133, 8.531, 22.005], [9.878, 5.773, 23.772], [2.884, 9.647, 22.302], [5.11, 10.467, 14.036], [10.005, 9.52, 16.328], [1.53, 1.101, 13.744], [3.558, 4.536, 13.331], [9.685, 0.592, 15.456], [1.526, 6.849, 12.178], [9.962, 10.492, 17.94], [5.733, 2.94, 16.125], [9.782, 7.14, 19.662], [8.513, 8.644, 16.086], [3.221, 7.186, 19.644], [8.839, 5.317, 15.35], [2.308, 8.294, 14.154], [9.795, 3.55, 13.385], [6.461, 3.339, 17.813]]}, "structure_after_r2SCAN": {"cell_angstrom": [10.5, 10.5, 29.0], "elements": "O O Si O O O O Si Si O O Si O O O Si O O Si Si Si O O Si O O O Si O O Si Si O O O O O Si Si O O O Si Si O O Si O O Si O O O O O O O O O Si O Si Si O O O O Si Si O O Si O Hf O Hf O Hf Hf O O Hf Hf O O O O Hf O O O O O O O Hf O Hf O Hf O Hf O O Hf O O Hf O O O Hf O Hf O O O O O Hf O O O Hf O O O O Hf Hf O Hf Hf Hf O O O Hf O O O O O Hf Tl Ti Tl Tl O O O Ti Tl O Tl O O Tl O", "tags": "011101000101001110010010000011001100010010101110111010100001101011110111112211121121222211222112111112122111222222221111121112121221121222211222111111111111111", "positions_angstrom": [[2.293, 9.936, 7.143], [7.831, 0.577, 9.902], [5.238, 7.675, 11.818], [5.257, 6.691, 10.507], [10.026, 10.475, 7.348], [0.296, 4.657, 11.724], [7.614, 9.796, 6.039], [3.198, 8.731, 6.549], [0.568, 2.601, 8.616], [3.67, 1.332, 12.563], [9.346, 1.275, 5.251], [2.331, 8.344, 12.448], [1.461, 1.271, 8.624], [9.196, 4.045, 5.383], [5.635, 2.882, 11.948], [6.549, 6.071, 9.735], [8.231, 7.279, 12.958], [6.15, 9.936, 8.195], [1.002, 10.329, 8.043], [6.974, 3.742, 11.65], [3.392, 6.002, 7.425], [3.493, 7.612, 7.702], [7.334, 4.646, 12.918], [0.441, 7.893, 5.748], [5.853, 1.203, 6.233], [0.282, 7.858, 7.39], [1.754, 5.787, 7.491], [6.083, 5.442, 6.69], [7.85, 6.917, 10.225], [5.223, 0.589, 10.572], [0.398, 6.431, 8.2], [9.341, 2.633, 6.172], [6.778, 4.538, 10.245], [3.691, 2.79, 10.256], [2.081, 8.043, 5.476], [0.166, 2.857, 7.074], [4.703, 9.292, 6.067], [3.008, 4.095, 9.626], [6.062, 10.117, 6.578], [10.09, 9.16, 5.167], [4.257, 2.139, 15.766], [6.029, 2.026, 8.694], [1.895, 7.719, 15.391], [9.2, 10.286, 5.943], [0.727, 9.508, 9.434], [1.505, 3.756, 9.159], [0.105, 9.731, 10.904], [9.614, 5.577, 7.605], [10.084, 0.751, 11.234], [4.507, 1.864, 11.323], [9.684, 2.52, 9.428], [6.267, 6.156, 8.133], [5.397, 6.828, 13.181], [4.55, 5.86, 6.224], [1.33, 9.535, 11.962], [10.116, 6.56, 5.237], [7.469, 5.895, 5.917], [5.995, 3.833, 6.694], [8.076, 2.392, 7.152], [6.296, 0.575, 9.367], [3.813, 8.48, 11.803], [9.087, 5.544, 6.028], [8.916, 1.621, 10.502], [3.85, 4.76, 8.395], [9.321, 8.812, 11.168], [2.725, 5.242, 10.74], [6.538, 8.681, 11.604], [1.186, 5.775, 11.101], [6.465, 2.39, 7.176], [8.188, 2.637, 11.528], [0.531, 6.508, 9.777], [8.019, 7.927, 11.509], [4.208, 2.311, 18.775], [8.136, 10.645, 19.453], [4.613, 1.012, 21.76], [8.105, 2.274, 23.338], [7.783, 8.729, 18.718], [1.089, 4.582, 19.486], [1.074, 0.746, 19.287], [6.351, 3.425, 23.767], [3.878, 4.356, 17.183], [4.716, 6.236, 16.562], [9.851, 4.86, 22.236], [5.656, 4.904, 15.226], [4.612, 6.262, 21.754], [9.858, 0.983, 23.713], [1.102, 1.017, 21.755], [4.607, 7.521, 23.336], [1.278, 2.727, 18.938], [6.297, 7.369, 15.958], [9.861, 8.675, 23.765], [8.108, 8.99, 21.952], [4.61, 8.989, 21.947], [4.951, 9.611, 17.874], [2.193, 0.709, 17.628], [4.606, 2.274, 23.338], [6.268, 10.475, 20.148], [4.757, 4.321, 19.12], [9.172, 3.831, 17.339], [2.745, 2.53, 17.042], [5.089, 6.248, 18.456], [1.103, 2.274, 23.337], [3.187, 7.393, 16.312], [1.102, 3.741, 21.946], [1.104, 7.525, 23.332], [2.754, 10.337, 20.064], [7.134, 2.421, 15.45], [8.564, 1.938, 16.782], [6.362, 0.984, 23.71], [4.605, 3.736, 21.944], [2.855, 6.232, 23.698], [9.858, 10.112, 22.239], [8.101, 6.267, 21.755], [2.854, 4.855, 22.233], [8.103, 3.74, 21.948], [1.097, 6.265, 21.752], [0.92, 8.808, 16.077], [2.986, 4.824, 20.051], [6.451, 4.562, 20.135], [7.224, 6.202, 14.282], [0.817, 5.634, 17.898], [2.855, 8.672, 23.764], [8.426, 2.121, 19.14], [4.52, 0.409, 19.284], [9.707, 4.732, 20.096], [6.356, 6.232, 23.712], [1.294, 3.401, 16.012], [6.355, 8.674, 23.769], [0.07, 5.002, 16.154], [6.361, 10.107, 22.241], [8.113, 1.016, 21.757], [6.77, 9.047, 17.119], [8.088, 3.979, 19.131], [6.354, 4.859, 22.238], [1.152, 6.322, 15.09], [9.853, 3.426, 23.765], [2.855, 0.983, 23.706], [8.107, 7.522, 23.34], [2.854, 3.424, 23.764], [7.261, 0.542, 17.519], [9.992, 10.174, 20.159], [1.108, 8.992, 21.942], [9.852, 6.233, 23.708], [2.858, 10.108, 22.239], [5.071, 10.689, 14.206], [9.982, 9.935, 16.222], [1.462, 1.31, 13.599], [3.591, 4.784, 13.313], [9.666, 1.024, 15.388], [1.581, 6.97, 12.128], [9.906, 10.874, 17.851], [5.713, 3.267, 16.096], [9.711, 7.529, 19.657], [8.474, 9.088, 15.962], [3.304, 7.591, 19.611], [8.817, 5.622, 15.298], [2.486, 8.466, 14.05], [9.708, 3.702, 13.448], [6.438, 3.675, 17.771]]}, "run_times": ["melt and quench of 2 cells with the learned potential PET-MAD, 64 runs (159 atoms): 1,997 to 5,311 s each on 4 vCPUs (AMD EPYC, Intel Xeon).", "r²SCAN relaxation, 125 runs (159 atoms): 112 to 1,273 s each on 16 vCPUs (AMD EPYC, Intel Xeon).", "HSE06 single point, 4 runs (159 atoms): 459 to 720 s each on 16 vCPUs (AMD EPYC)."]}